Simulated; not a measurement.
{"formula": "Ba3Al2As4", "space_group": "C2/c", "property": "electric field gradients and quadrupole couplings", "method": {"name": "r²SCAN+rVV10", "program": "dft", "known_error": "In our tests on 74 crystals, 83 quadrupole couplings of various elements lay typically 10% from the measured ones, and within 25% four times in five, though small ones can be far off."}, "notes": ["The gradients are for atoms at rest. Vzz is the tensor's principal value of largest size. A coupling is the size of eQVzz/h, for the isotope's tabulated quadrupole moment Q (Stone, IAEA, INDC(NDS)-0833, 2021). A site's number counts its element's sites in the structure's order.", "The remaining notes are on the crystal's structure and ground state.", "The gap in r²SCAN+rVV10 is typically 20 to 30% too narrow, by our tests."], "caution": "Some of these results are doubtful; see the notes after them.", "structure": {"cell": {"a": 13.924, "b": 10.75, "c": 7.174, "beta": 94.4}, "sites": [["Ba", "4e", 0, 0.1002, 0.25], ["Ba", "8f", 0.1282, 0.3713, 0.5705], ["Al", "8f", 0.2057, 0.1231, 0.9334], ["As", "8f", 0.1196, 0.3164, 0.0289], ["As", "8f", 0.1665, 0.0735, 0.5972]], "relaxed_in": "r²SCAN+rVV10", "starting_structure": "a calculated one from the Alexandria database"}, "values": {"sites": {"Ba1": {"Vzz_1e21_V_per_m2": -7.47, "asymmetry": 0.21, "isotope": "137Ba", "quadrupole_coupling_size_MHz": 42.6, "highest_NQR_line_MHz": 21.5}, "Ba2": {"Vzz_1e21_V_per_m2": 7.6, "asymmetry": 1.0, "isotope": "137Ba", "quadrupole_coupling_size_MHz": 43.3, "highest_NQR_line_MHz": 25.0}, "Al": {"Vzz_1e21_V_per_m2": -0.2, "asymmetry": 0.45, "isotope": "27Al", "quadrupole_coupling_size_MHz": 0.715, "highest_NQR_line_MHz": 0.207}, "As1": {"Vzz_1e21_V_per_m2": -7.54, "asymmetry": 0.45, "Vzz_axis": "at 89° to its shortest bond (to Al)", "isotope": "75As", "quadrupole_coupling_size_MHz": 56.7, "highest_NQR_line_MHz": 29.3}, "As2": {"Vzz_1e21_V_per_m2": -9.98, "asymmetry": 0.94, "Vzz_axis": "at 88° to its shortest bond (to Al)", "isotope": "75As", "quadrupole_coupling_size_MHz": 75.0, "highest_NQR_line_MHz": 42.7}}}, "ground_state": {"method": "r²SCAN+rVV10", "program": "dft", "energy_above_hull_meV_per_atom": 10, "magnetic_order": "none"}, "notes_on_the_results": {"notes": ["By Löwdin's projections, As1's p orbital along the axis of Vzz holds 1.44 electrons, and the two across it 1.28 each on average; As2's p orbital along the axis of Vzz holds 1.44 electrons, and the two across it 1.27 each on average. These counts move charge from anions to cations, so they compare only between sites with like neighbours, and to about 0.03 electron. In our tests an imbalance of under 0.2 electron followed the gradient poorly.", "Where the asymmetry is near 1, Vzz's sign and axis say little.", "The remaining notes are on the crystal's structure and ground state.", "The crystal lies 10 meV per atom above another structure of this formula, one from the Materials Project in space group Pnma."]}, "run_times": {"this_property": ["r²SCAN+rVV10 single point with electric field gradients (18 atoms, 80 k-points): 14 s on 16 vCPUs (AMD EPYC).", "r²SCAN+rVV10 single point (18 atoms, 80 k-points): 20 s on 16 vCPUs (AMD EPYC).", "Together these used 9.1 vCPU-minutes."]}}